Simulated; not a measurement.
{"formula": "Nb2Pt3", "space_group": "Immm", "property": "pair of antisites", "of": {"defect": "Nb and Pt on each other's sites", "charge": 0}, "method": {"name": "r²SCAN supercell, relaxed in a fixed cell", "program": "dft", "known_error": "It wasn't checked against measurement; in seven tests a larger cell changed it by up to 0.34 eV, and may change it by more where the two atoms aren't neighbours or leave their sites."}, "notes": ["Two nearby atoms of unlike elements, from among Nb and Pt, were exchanged in a supercell of 50 atoms that repeats every 9.5 Å, and all atoms were relaxed in the fixed cell.", "An element's sites are numbered in the order in which the structure lists them.", "The values leave out spin–orbit coupling."], "values": {"energy_to_exchange_two_nearby_atoms_eV": 1.2}, "structure": {"cell": {"a": 2.796, "b": 4.02, "c": 14.281}, "sites": [["Nb", "4i", 0, 0, 0.3933], ["Pt", "2a", 0, 0, 0], ["Pt", "4i", 0, 0, 0.1977]], "relaxed_in": "r²SCAN", "starting_structure": "a calculated one from the Alexandria database"}, "ground_state": {"method": "r²SCAN", "program": "dft", "energy_above_hull_meV_per_atom": 21, "magnetic_order": "none"}, "notes_on_the_results": {"notes": ["The cheapest pair is Nb–Pt2 (2.79 Å), whose exchange takes 1.20 eV.", "The mean distance to the atoms that were nearest to each site goes from 2.84 to 2.81 Å with Pt on Nb's site and from 2.81 to 2.83 Å with Nb on Pt2's site.", "A learned potential (PET-OMat) gave DFT its first guesses, and found no other low minimum by pushing the atoms around this pair, leaving aside any in which it goes back. Also relaxed: Nb–Pt2 (2.77 Å), 0.17 eV higher; Nb–Pt1 (2.88 Å), 1.14 eV higher."]}, "run_times": {"this_property": ["The learned potential PET-OMat, relaxations of a supercell with an antisite pair (50 atoms, 3 defect positions): 24 s on 16 vCPUs (AMD EPYC).", "r²SCAN relaxation in a fixed cell, 4 runs (50 atoms, 3×3×3 k-mesh): from 8.3 min (3 steps) to 12 min (6 steps) on 16 vCPUs, summing to 42 min.", "r²SCAN single point, 8 runs: from 29 s (5 atoms, 1,800 k-points) to 19 min (50 atoms, 3×3×3 k-mesh, spin-polarised) on 16 vCPUs, summing to 87 min.", "r²SCAN single point (5 atoms, 270 k-points): 7 s on 4 vCPUs (AMD EPYC).", "Together these used 34 vCPU-hours.", "Its runs, timed or not, include those on the perfect crystal."]}}